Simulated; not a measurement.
{"formula": "Tl2GeSe3", "space_group": "P-1", "property": "band gap under pressure", "method": {"name": "r²SCAN+rVV10, from cells of slightly less and more volume with the shape and atoms relaxed, at 0 K", "program": "dft", "known_error": "In our tests of r²SCAN on nine mostly stiff crystals without moments, the gap's dE/d ln V was on average 1.0 eV from the measured one and its dE/dP 7 meV per GPa, though a soft crystal's error per GPa can be many times that."}, "notes": ["The slopes leave out spin–orbit coupling, which can change them.", "The remaining notes are on the crystal's structure and ground state.", "The gap in r²SCAN+rVV10 is typically 20 to 30% too narrow, by our tests."], "values": {"gap_slope_with_pressure_meV_per_GPa": -118, "gap_slope_with_log_volume_eV": 2.51, "least_direct_gap_slope_with_log_volume_eV": 3.11, "hydrostatic_bulk_modulus_GPa": 21.2}, "structure": {"cell": {"a": 6.893, "b": 6.885, "c": 8.728, "alpha": 91.09, "beta": 110.97, "gamma": 113.61}, "sites": [["Tl", "2i", 0.1126, 0.4422, 0.3322], ["Tl", "2i", 0.2503, 0.1778, 0.8938], ["Ge", "2i", 0.4318, 0.0483, 0.3126], ["Se", "2i", 0.2245, 0.9656, 0.4932], ["Se", "2i", 0.2357, 0.7755, 0.0794], ["Se", "2i", 0.4842, 0.6025, 0.7353]], "relaxed_in": "r²SCAN+rVV10", "starting_structure": "a calculated one from the Materials Project"}, "ground_state": {"method": "r²SCAN+rVV10", "program": "dft", "energy_above_hull_meV_per_atom": 0, "band_gap_eV": 1.24, "band_gap_with_spin_orbit_eV": 1.2, "magnetic_order": "none"}, "notes_on_the_results": {"notes": ["With 2% less and more volume (steps of 0.02 in ln V), and the shape and atoms relaxed, the pressure changes by +0.45 and −0.40 GPa, which is a bulk modulus of 21.2 GPa. Each 1% of volume changes a by 0.30%, b by 0.53% and c by 0.25%, and the angles too.", "The r²SCAN+rVV10 gap changes by −50 meV when squeezed and by +50 meV when stretched, so dE/d ln V is 2.51 eV and dE/dP is −118.5 meV per GPa.", "The least direct gap changes by −63 meV when squeezed and by +62 meV when stretched, so its dE/d ln V is 3.11 eV and its dE/dP is −146.8 meV per GPa."]}, "run_times": {"this_property": ["r²SCAN+rVV10 relaxation in a fixed cell, 11 runs (12 atoms, 120 k-points): from 23 s (3 steps) to 47 s (6 steps) on 16 vCPUs (AMD EPYC), summing to 6.2 min.", "r²SCAN+rVV10 single point with band energies, 3 runs (12 atoms, 36 k-points): from 12 s (bands at 81 k-points) to 15 s (bands at 78 k-points) on 16 vCPUs (AMD EPYC), summing to 41 s.", "Together these used 1.8 vCPU-hours."]}}